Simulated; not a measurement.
{"formula": "Sr2ScMoO6", "space_group": "P2_1/c", "property": "electronic permittivity and Born charges", "method": {"name": "HSE06 perturbation theory, with the ions held, on the structure from r²SCAN+U (U = 2.7 eV on Mo), in its magnetic order", "program": "dft", "known_error": "In our tests of HSE06 on 15 magnetic insulators, beside four in which it gave no value or didn't finish, the electronic permittivity was typically 6% from the measured one, and no crystal's mean error was much over 10%, except in two compounds of Eu, whose values were 20 and 51% too high, but no tested crystal had a moment on a 4d or 5d metal."}, "notes": ["The indices and the reflectance, at normal incidence, hold well below the gap and above the vibrations, and the polarisability is by Clausius and Mossotti's relation. A single permittivity is a mean over directions, and the single index and the reflectance follow from the mean electronic permittivity. The principal indices are listed lowest first, and the birefringence is their spread.", "Tensors have x along a and y in the plane of a and b, and a Born tensor is that of the atom at its site's listed position, with a row for each direction of the field. An element's sites are numbered in the structure's order.", "The structure's stability wasn't tested in HSE06.", "The remaining notes are on the crystal's structure and ground state.", "The gap in r²SCAN+U may be too narrow, but a U on Mo or W can also open a gap in a crystal that is really a metal.", "r²SCAN+U can choose the wrong magnetic order, or give one to a crystal that really has none.", "A U can give moments to a compound with one d electron that really has none, as it does the metal SrVO₃, and VO₂, whose ions really pair."], "caution": "Some of these results are doubtful; see the notes after them.", "structure": {"cell": {"a": 5.652, "b": 5.655, "c": 9.889, "beta": 125.17}, "sites": [["Sr", "4e", 0.2508, 0.0213, 0.7517], ["Sc", "2a", 0, 0, 0], ["Mo", "2d", 0.5, 0, 0.5], ["O", "4e", 0.2085, 0.2055, 0.4759], ["O", "4e", 0.2591, 0.7212, 0.4725], ["O", "4e", 0.3063, 0.008, 0.255]], "relaxed_in": "r²SCAN+U (U = 2.7 eV on Mo)", "starting_structure": "a calculated one from the Alexandria database"}, "values": {"electronic_permittivity": 4.85, "refractive_index": 2.2, "principal_refractive_indices": [2.177, 2.19, 2.242], "birefringence": 0.065, "reflectance_below_the_gap": 0.141, "electronic_polarisability_Å3_per_formula_unit": 17.3, "electronic_permittivity_tensor": [[4.8, 0, 0.02], [0, 4.74, 0], [0.02, 0, 5.02]], "born_charges_e": [{"site": "Sr", "mean": 2.52, "tensor": [[2.58, 0.22, 0.05], [0.04, 2.49, 0.01], [-0.03, 0.04, 2.49]]}, {"site": "Sc", "mean": 4.98, "tensor": [[5.05, 0.14, -0.4], [-0.49, 4.83, 0.09], [0.39, 0.13, 5.06]]}, {"site": "Mo", "mean": 6.6, "tensor": [[6.97, -0.47, 0.28], [-0.73, 6.62, -0.18], [-0.08, 0.02, 6.2]]}, {"site": "O1", "mean": -2.83, "tensor": [[-3.57, 1.47, -0.18], [1.54, -3.08, 0.15], [-0.15, 0.08, -1.84]]}, {"site": "O2", "mean": -2.75, "tensor": [[-3.12, -1.3, -0.04], [-1.44, -3.42, -0.12], [-0.15, -0.14, -1.7]]}, {"site": "O3", "mean": -2.73, "tensor": [[-1.9, 0.06, 0.23], [0.12, -1.72, 0.1], [0.18, -0.01, -4.58]]}]}, "ground_state": {"method": "r²SCAN+U", "program": "dft", "energy_above_hull_meV_per_atom": 0, "magnetic_order": "ferromagnetic"}, "notes_on_the_results": {"notes": ["Where the gap without exact exchange is narrow or closed, as it is here, HSE06's electronic permittivity can be far off."]}, "run_times": {"this_property": ["HSE06 single point (20 atoms, 36 k-points, spin-polarised): 5.4 min on 16 vCPUs (AMD EPYC).", "HSE06 DFPT permittivity and Born charges with their ground state (20 atoms, 36 k-points, further k-points of its own for the field's response, spin-polarised): 7.4 min on 32 vCPUs (AMD EPYC).", "Together these used 5.4 vCPU-hours."]}}